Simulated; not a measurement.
{"formula": "ZnC8O4F4·4H2O", "space_group": "P-1", "property": "dielectric response", "method": {"name": "r²SCAN perturbation theory for the field, and r²SCAN+rVV10 finite displacements for the vibrations, at 0 K", "program": "dft"}, "notes": ["Harmonic stretches of bonds to H lie several per cent above the real ones.", "Any group that turns in the real crystal, and would add to the static permittivity, is held here in one orientation.", "The indices and the reflectance, at normal incidence, hold well below the gap and above the vibrations, and the polarisability is by Clausius and Mossotti's relation. A single permittivity is a mean over directions, and the single index and the reflectance follow from the mean electronic permittivity. The principal indices are listed lowest first, and the birefringence is their spread.", "Tensors have x along a and y in the plane of a and b, and a Born tensor is that of the atom at its site's listed position, with a row for each direction of the field. An element's sites are numbered in the structure's order.", "The listed frequencies are harmonic, at Γ and transverse, with each degenerate set given once. Stability away from Γ wasn't calculated.", "The remaining notes are on the crystal's structure and ground state.", "The gap in r²SCAN+rVV10 is typically 20 to 30% too narrow, by our tests."], "structure": {"cell": {"a": 5.04, "b": 6.481, "c": 8.954, "alpha": 73.26, "beta": 91.04, "gamma": 74.15}, "sites": [["Zn", "1a", 0, 0, 0], ["H", "2i", 0.1604, 0.1773, 0.209], ["H", "2i", 0.1853, 0.5916, 0.0847], ["H", "2i", 0.3138, 0.6596, 0.9277], ["H", "2i", 0.4225, -0.0049, 0.1815], ["C", "2i", 0.1843, 0.3673, 0.7638], ["C", "2i", 0.3421, 0.438, 0.6265], ["C", "2i", 0.3838, 0.3272, 0.513], ["C", "2i", 0.4593, 0.6134, 0.6087], ["O", "2i", 0.0204, 0.5201, 0.8052], ["O", "2i", 0.2283, 0.1586, 0.8269], ["O", "2i", 0.2207, 0.0366, 0.1837], ["O", "2i", 0.2927, 0.6925, 0.0263], ["F", "2i", 0.2669, 0.165, 0.5168], ["F", "2i", 0.4297, 0.7276, 0.7135]], "relaxed_in": "r²SCAN+rVV10", "starting_structure": "a measured one from the Crystallography Open Database"}, "values": {"static_permittivity": 4.64, "electronic_permittivity": 2.63, "ionic_permittivity": 2.02, "refractive_index": 1.62, "principal_refractive_indices": [1.474, 1.625, 1.753], "birefringence": 0.278, "reflectance_below_the_gap": 0.056, "electronic_polarisability_Å3_per_formula_unit": 22.5, "static_permittivity_tensor": [[5.01, -0.08, -0.94], [-0.08, 4.59, -0.09], [-0.94, -0.09, 4.34]], "electronic_permittivity_tensor": [[2.57, 0.1, -0.43], [0.1, 2.61, 0.06], [-0.43, 0.06, 2.71]], "born_charges_e": [{"site": "Zn", "mean": 2.38, "tensor": [[2.26, 0.27, -0.29], [0.29, 2.31, -0.29], [-0.2, -0.22, 2.58]]}, {"site": "H1", "mean": 0.58, "tensor": [[0.36, -0.19, 0], [-0.15, 0.99, 0.08], [-0.01, 0.13, 0.4]]}, {"site": "H2", "mean": 0.75, "tensor": [[1.1, 0.22, -0.58], [0.05, 0.29, -0.01], [-0.63, -0.25, 0.86]]}, {"site": "H3", "mean": 0.52, "tensor": [[0.42, -0.09, -0.09], [-0.06, 0.49, 0.23], [-0.05, 0.08, 0.66]]}, {"site": "H4", "mean": 0.61, "tensor": [[0.8, -0.3, -0.05], [-0.51, 0.64, -0.05], [0.12, -0.12, 0.4]]}, {"site": "C1", "mean": 1.96, "tensor": [[1.48, -0.56, -1.08], [-0.35, 2.49, -0.27], [-1.1, -0.43, 1.91]]}, {"site": "C2", "mean": -0.34, "tensor": [[-0.39, -0.01, 0.36], [-0.03, -0.13, 0.02], [0.45, 0.06, -0.48]]}, {"site": "C3", "mean": 0.67, "tensor": [[0.93, 0.56, -0.13], [0.92, 0.99, -0.28], [0.03, 0.21, 0.1]]}, {"site": "C4", "mean": 0.71, "tensor": [[0.16, 0.32, 0.18], [-0.15, 1.01, 0.98], [-0.13, 0.53, 0.96]]}, {"site": "O1", "mean": -1.51, "tensor": [[-1.43, 0.59, 0.72], [0.49, -1.8, -0.4], [0.58, -0.25, -1.29]]}, {"site": "O2", "mean": -1.49, "tensor": [[-1.23, -0.03, 0.52], [-0.09, -1.9, 0.73], [0.59, 0.74, -1.35]]}, {"site": "O3", "mean": -1.08, "tensor": [[-1.04, 0.15, -0.09], [0.3, -1.18, -0.04], [-0.2, -0.04, -1.03]]}, {"site": "O4", "mean": -1.16, "tensor": [[-1.24, 0.05, 0.37], [0.19, -1.03, -0.05], [0.36, 0.22, -1.21]]}, {"site": "F1", "mean": -0.67, "tensor": [[-0.79, -0.71, 0.04], [-0.7, -1.0, 0.01], [0.05, -0.04, -0.21]]}, {"site": "F2", "mean": -0.75, "tensor": [[-0.25, -0.14, -0.02], [-0.07, -0.99, -0.79], [0.05, -0.74, -1.01]]}], "infrared_active_frequencies_cm-1": [87, 96, 134, 140, 154, 162, 168, 186, 201, 226, 239, 270, 329, 345, 357, 369, 440, 471, 496, 556, 602, 622, 667, 699, 743, 790, 796, 898, 997, 1020, 1266, 1362, 1388, 1460, 1468, 1571, 1623, 1672, 3050, 3426, 3621, 3744], "permittivity_that_each_adds": [0.12, 0.2, 0.1, 0.11, 0.04, 0.13, 0.01, 0.04, 0.07, 0.04, 0.13, 0.09, 0.01, 0.1, 0.04, 0.03, 0.01, 0.15, 0.0, 0.04, 0.09, 0.11, 0.0, 0.03, 0.04, 0.01, 0.01, 0.01, 0.03, 0.02, 0.0, 0.0, 0.07, 0.01, 0.01, 0.07, 0.01, 0.0, 0.03, 0.01, 0.01, 0.01], "other_optical_frequencies_cm-1": [73, 100, 112, 137, 153, 170, 211, 213, 234, 255, 289, 305, 324, 365, 397, 409, 447, 480, 492, 518, 570, 656, 679, 753, 772, 785, 823, 845, 1011, 1048, 1135, 1383, 1420, 1578, 1610, 1628, 1652, 1672, 3048, 3420, 3621, 3737], "highest_polar_longitudinal_frequency_cm-1": 3758}, "ground_state": {"method": "r²SCAN+rVV10", "program": "dft", "energy_above_hull_meV_per_atom": 202, "magnetic_order": "none"}, "notes_on_the_results": {"notes": ["Of the 2.02 that the ions add to the mean permittivity, 0.20 comes from the vibration at 96 cm⁻¹ (kinetic energy 37% Zn, 34% O, 14% C and 13% F). The lowest vibration that adds 0.1 or more is at 87 cm⁻¹ (32% O, 31% Zn, 21% F and 14% C), and adds 0.12. The polar vibrations' mean frequency, weighted by what each adds and taken over inverse squares, is 176 cm⁻¹.", "The lowest optical vibration's kinetic energy is 47% O, 33% F and 19% C, and the highest one's 94% H.", "The structure's symmetry forbids piezoelectricity.", "The remaining notes are on the crystal's structure and ground state.", "Its volume ends 8% smaller than in the measured structure from which it began. The calculation leaves out thermal and zero-point expansion."], "on_the_method": {"known_error": "In our tests against measurements, in r²SCAN, electronic permittivities of main-group and closed-shell compounds were typically 4% too high (65 crystals), and static ones under 20 were 4% off (85, mostly measured at room temperature), but no tested crystal was molecular or hydrogen-bonded."}}, "run_times": {"this_property": ["r²SCAN+rVV10 finite-difference Γ-point phonons with their ground state (29 atoms, 48 k-points): 6.0 min on 16 vCPUs (AMD EPYC).", "r²SCAN DFPT permittivity and Born charges with their ground state (29 atoms, 48 k-points, further k-points of its own for the field's response): 21 s on 16 vCPUs (AMD EPYC).", "Together these used 1.7 vCPU-hours."]}}